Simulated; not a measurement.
{"formula": "ZnFe2O4", "space_group": "Fd-3m", "property": "the elastic constants, and the bulk, shear and Young's moduli", "method": {"name": "small strains, starting from the crystal as relaxed in r²SCAN+rVV10", "program": "our DFT code", "run_in": "r²SCAN+rVV10", "as_run": ["Our DFT code strained the relaxed crystal, in r²SCAN+rVV10."], "in_general": "The cell is strained slightly along each independent direction, its atoms are relaxed, and the elastic constants are read from the stresses, in the ground state's own method and magnetic order. The moduli are Hill's means for a dense polycrystal at 0 K. They say how a perfect crystal gives at first, and nothing of when it yields or breaks. Our DFT code, VASP or ABINIT gives the forces and stresses, and our own scripts fit the constants to them. Outside our DFT code they also relax the atoms, and they correct VASP's stress for its cutoff."}, "notes": ["Our DFT code strained the relaxed crystal, in r²SCAN+rVV10."], "values": {"bulk_modulus_in_GPa": 188, "shear_modulus_in_GPa": 70, "Young's_modulus_in_GPa": 186}, "structure": {"origin_choice": 2, "cell": {"a": 8.4}, "sites": [["Zn", "8a", 0.125, 0.125, 0.125], ["Fe", "16d", 0.5, 0.5, 0.5], ["O", "32e", 0.2601, 0.2601, 0.2601]], "relaxed_in": "r²SCAN+rVV10", "starting_structure": "a measured one from the Crystallography Open Database"}, "notes_on_the_results": {"notes": ["Elastic constants in GPa (atoms relaxed under strains of about 1%, averaged over magnetic domains): C₁₁ = 252, C₁₂ = 156, C₄₄ = 89.7.", "A polycrystal, by Hill's mean: bulk modulus 188 GPa, shear modulus 69.8 GPa, Young's modulus 186 GPa, Poisson's ratio 0.33."]}, "run_times": {"this_calculation": ["Our DFT code, r²SCAN+rVV10 relaxation in a fixed cell for the elastic constants, 5 runs (28 atoms, 64 k-points, spin-polarised): from 30 s (1 step) to 2.2 min (5 steps) on 16 vCPUs, summing to 7.2 min."]}}